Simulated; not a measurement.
{"formula": "ThPt2Ge2", "space_group": "P4/nmm", "property": "optical response and colour of a metal", "method": {"name": "r²SCAN", "program": "dft", "known_error": "In our tests on 21 metals, its reflectance near 633 nm missed the measured one by 4 percentage points in the median, but by 19 to 28 in copper, TiN and AuAl₂, and in an earlier test by 38 in VN."}, "notes": ["The spectrum is that of independent particles, without local fields or spin–orbit coupling. The free electrons' damping isn't calculated, but taken as 0.1 eV. The transitions between bands are smeared by 0.1 eV, and their lifetimes, which would smooth peaks and dips, are left out.", "A reflectance is a flat surface's at normal incidence, and the colour is that of its mirror reflection in daylight. They and ε are means over polarisations. The film is free-standing and has that mean ε, and the sunlight is AM1.5G. The sphere is far smaller than the wavelength, and a value for a range is a mean over photon energy. The dip is the lowest clear local minimum from 390 to 750 nm, and its place is only rough.", "The lowest plasmon is taken as the first energy at which ε₁ rises through zero with an ε₂ under 2, or under 5 if that zero is sharp. The strongest peak of energy loss can lie far higher. Over 8 eV ε₁ often grazes zero, so the plasmon can be many eV wide, and another zero could have counted. Its energy hasn't been tested against measurement."], "structure": {"origin_choice": 2, "cell": {"a": 4.38, "c": 9.932}, "sites": [["Th", "2c", 0.25, 0.25, 0.2457], ["Pt", "2a", 0.75, 0.25, 0], ["Pt", "2c", 0.25, 0.25, 0.6213], ["Ge", "2b", 0.75, 0.25, 0.5], ["Ge", "2c", 0.25, 0.25, 0.8684]], "relaxed_in": "r²SCAN", "starting_structure": "a calculated one from the Materials Project"}, "values": {"unscreened_plasma_energy_of_free_electrons_eV": 4.23, "least_unscreened_plasma_energy_over_polarisations_eV": 3.03, "polarisation_of_plasmon_and_onset": "across c", "lowest_plasmon_eV": 16.12, "interband_onset_eV": null, "reflectance_percent": {"450 nm": 48, "550 nm": 45, "633 nm": 49, "650 nm": 50}, "permittivity_at_633_nm": {"ε1": 1.8, "ε2": 17}, "dip_in_reflectance": {"wavelength_nm": 530, "reflectance_percent": 44}, "interband_ε2": {"0.5 eV": 37, "0.75 eV": 30, "1 eV": 22, "1.25 eV": 19, "1.5 eV": 18, "2 eV": 16, "3 eV": 12, "5 eV": 9.9}, "colour_CIELAB": {"L*": 74, "a*": 4, "b*": -2, "C*": 4}, "sunlight_absorbed_by_an_opaque_piece_percent": 47, "daylight_through_a_10_nm_film_percent": 29, "width_of_hyperbolic_range_eV": 0.0, "absorption_of_a_small_sphere_in_water_um2_per_um3": {"400 to 700 nm": 15, "700 to 1350 nm": 6.4}, "mean_interband_ε2_from_800_to_2500_nm": 24}, "ground_state": {"method": "r²SCAN", "program": "dft", "energy_above_hull_meV_per_atom": 0, "magnetic_order": "none"}, "notes_on_the_results": {"notes": ["The free electrons' plasma energy is 4.23 eV (4.7 across c and 3.0 along c). The plasmon is given for light polarised across c, where the crystal conducts best. That polarisation's ε₁ first rises through zero at 1.25 eV, but with an ε₂ of 19 that is too damped to count as a plasmon. The lowest zero that is sharp, or has little loss, is the plasmon at 16.12 eV.", "Up to 8 eV, the mean ε₂ of the transitions between bands has a local peak of 13 at 4.2 eV. For light polarised across c, the ε₂ of the transitions between bands is already over 1 at 0.3 eV, the lowest energy that is looked at, so no onset is given. A clear window, in which it stays under 1 just above the plasmon, is looked for only where the plasmon lies under 5 eV.", "The absorption of a small sphere of it in water has no strong, clear peak between 0.5 and 5 eV, but rises to 42 μm² per μm³ by 5 eV. The sphere's plasmon needs ε₁ near −3.5 and a small ε₂.", "From 5.60 eV to 6.33 eV, ε₁ is negative for one polarisation and positive for another, and that is the widest of several such stretches. But to count as hyperbolic it has to be larger in size than ε₂ in both, and no such range is 0.05 eV wide. Within that stretch it comes nearest at 6.12 eV, where ε is 1.6 + 9.2i across c and −1.5 + 9.4i along c."]}, "run_times": {"this_property": ["r²SCAN single point with independent-particle optics (10 atoms, 294 k-points, 100 empty bands): 41 min on 4 vCPUs (AMD EPYC)."]}}